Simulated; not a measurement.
{"title": "HCl breaking the Si–O back bond of (*O)₃SiF, on amorphous SiO₂ with 1.4 free OH per nm², at site 2", "sort": "cleavage of a back bond", "process": "chemical etching, by neutral molecules or atoms in a vacuum, with no ions, light or solvent", "equation": "(*O)₃SiF + HCl(g) → (*O)₂SiClF + *OH", "notation": "A star marks an atom that is bound to the rest of the solid, a dot a dangling bond, and (g) one molecule or atom in the gas.", "surface": "amorphous SiO₂ with 1.4 free OH per nm². On the reacting Si atom, F took the place of OH. The values are those of this slab's site 2 alone, and a glass's other sites can differ widely, even with the same formula.", "molecules": ["HCl, hydrogen chloride"], "series": [{"series": "A molecule breaks one of a surface atom's bonds (the proton's relay: none; the surface: amorphous SiO₂ with 1.4 free OH per nm²; the site: 2; the bond: to *O (a back bond); the atom's end groups: F; the atom's bonds to the solid: 3)", "what_changes": "the etchant", "here": "HCl"}, {"series": "A molecule breaks one of a surface atom's bonds (the etchant: HCl; the proton's relay: none; the surface: amorphous SiO₂ with 1.4 free OH per nm²; the site: 2; the bond: to *O (a back bond); the atom's bonds to the solid: 3)", "what_changes": "the atom's end groups", "here": "F"}, {"series": "A molecule breaks one of a surface atom's bonds (the etchant: HCl; the proton's relay: none; the atom's end groups: F; the atom's bonds to the solid: 3; the kind of bond: one to the solid)", "what_changes": "the surface and its site, and where an atom has unlike bonds the one that breaks", "here": "amorphous SiO₂ with 1.4 free OH per nm²; site 2; (*O)₃SiF; bond to *O (a back bond)"}, {"series": "A molecule breaks one of a surface atom's bonds (the etchant: HCl; the proton's relay: none; the surface: amorphous SiO₂ with 1.4 free OH per nm²; the site: 2; the atom's end groups at first: F; the kind of bond: one to the solid; the earlier steps' gas: HF)", "what_changes": "the number of earlier steps on that atom", "here": "0, (*O)₃SiF, bond to *O (a back bond)"}], "method": {"slab": "The slab was cut from a glass that the learned potential PET-MAD-S 1.6 quenched from the melt, and that r²SCAN+rVV10 relaxed to zero stress. Its lower part is held, and the cut bonds there are capped with H or OH. That potential chose which silanols to condense, and annealed the top, and r²SCAN+rVV10 then chose among several forms. For this record DFT relaxed all but the 34 held atoms of the slab's 94 (Si₂₉H₇O₅₇F), in a periodic cell of 12.05 by 12.04 Å at 91° (1.45 nm²) that is 25 Å high. The cell's sides and the held atoms' places were set beforehand, with our DFT code, another plane-wave PAW code.", "dft": "Plane-wave PAW DFT in VASP 6.6.1, with a cutoff of 500 eV, the Γ point alone, Gaussian smearing of 0.01 eV and a dipole correction. Each gas is one molecule in a box, at the same cutoff. The PAW datasets are VASP's Cl_h, F_GW_new, H_GW, O_GW_new and Si, whose projectors are applied in real space on slabs. Structures were converged on r²SCAN+rVV10's own forces, to 0.03 eV/Å unless a doubt says otherwise, by our optimiser, in which a learned potential only chooses the next point. Each energy is then a single point from a fresh start, with its total moment held at a whole number. Where a closed shell on a slab had orbitals that polarise easily, or a narrow gap, a start with opposed moments was tried too, and a triplet if that won, if the gap was narrow or, in r²SCAN+rVV10, if one atom had filled and empty levels close together. A molecule with a small gap was tried at other total moments. Other methods began from r²SCAN+rVV10's moments, and on a slab kept an open shell's total. The lowest state is given, and that search can miss a lower one. The values in HSE06-D3(BJ), rev-vdW-DF2 and RPBE are such single points on r²SCAN+rVV10's structures, and not those methods' own minima or saddles. RPBE has no dispersion term, so can put a state that dispersion binds, as it does a large adsorbed molecule, far too high. Short launches in RPBE start each run, seed its spins, and print the charges of r²SCAN+rVV10's orbitals, which they then hold still. Their energies and forces, of which VASP can warn, aren't used. HSE06's exact exchange is on VASP's coarser grid (PRECFOCK = Fast), which by an estimate puts about 1% of such cases off by 0.02 to 0.05 eV, or over 10% of a small value.", "search": "Paths were searched with the potential PET-MAD (PET-MAD-S 1.6, learned from r²SCAN without spin), with D3(BJ) added. From 3 choices of reacting atoms it relaxed 179 poses with the bonds half made, tried to climb from 26 of them to saddles, and drove the bonds from 16 other starts, and found 28 paths, repeats included. 3 of the lowest paths were then tried in DFT. The record gives one that runs downhill from the gas if there is one, and otherwise the lowest, preferring those without side reactions. Each saddle has a negative curvature in DFT, and was followed down on both sides. A lower path, or another reaction altogether, may exist. Any barrier between the gas and the path's start wasn't searched for in DFT. Beside those counts, a second search from 40 new starts, with another learned potential, offered DFT no further path. The lowest product was also sought by a second search, from new starts.", "clusters": "A value “on a cluster” is the slab's in HSE06-D3(BJ), plus the named method's less HSE06-D3(BJ)'s on H12ClFO9Si5, which is cut from each structure around the reacting atoms, with H on its 11 cut bonds. A gas is its own cluster. Those runs are PySCF's, all-electron and scalar-relativistic (X2C), with density fitting and no counterpoise correction. The functionals are in x2c-TZVPPall with added diffuse functions, and the VV10 and rVV10 terms are evaluated on densities that were converged without them. Whatever the cluster leaves out, such as most of a molecule's binding by dispersion, stays the hybrid's. As a test of the cut, the change from r²SCAN+rVV10 to HSE06-D3(BJ) in the barrier differs by 0.00 eV between cluster and slab, or 0% of that value. In six steps of deposition, ωB97M-V's values on a cluster lay a mean 0.07 eV (6%) from its values on the whole slab in our DFT code, mostly binding more, and 0.19 eV (25%) for one adsorption.", "zero_point_terms": "They are harmonic, from the vibrations of 8 atoms at and around the reacting bonds, with all the others held. DFT's are from central differences of 0.03 Å, which soften the turning of an X–H, so that a free H₂'s or HF's reads up to about 200i cm⁻¹. "}, "known_errors": ["Where 17 saddles from the same search were set against experiments, mostly for small molecules on silicon and metals, r²SCAN+rVV10's energy from the gas was off by 0.38 eV on average (70% of their mean size), and too low in 16. Against seven measured activation energies of eliminations from silanes, halodisilanes and germanes in the gas, r²SCAN+rVV10 with zero-point terms was off by 0.18 eV on average (8%), and missed our mark on the changes between like reactions (0.28 eV off, or about 100% of their mean size). On those molecules ωB97M-V (7%) and CCSD(T) (5%) met our marks. The highest step of one atom's removal didn't predict the measured activation energies of eight whole etches of Si and SiO₂, and missed our mark. Three of those, all by halogens or their atoms, had a stage for which no path to a stable product was found, and the other five were off by 0.8 eV on average (about 80%). These checks, and any counts of repeated searches, are from calculations in our DFT code, another code. The quickest 26 of 28 steps that were searched afresh in both codes had the same sort of outcome, though in one a search found only a part of the path. Their r²SCAN+rVV10 barriers and other energies differed by a mean 0.018 eV (under 2%), and by at most 0.05 eV but for two reaction energies (0.13 and 0.28 eV), whose searches probably found different products. The other 2 weren't compared.", "In a random 44 steps with a whole barrier, a harder search from another seed moved that by a mean 0.04 eV (3%), and lowered no highest saddle by over 0.05 eV, but in two it found only a barrier 0.3 or 0.5 eV (5 or 48%) higher. Of eight with a partial or stray path, it lowered one by 1.05 eV (75% of those barriers' mean). Of 11 with no barrier, it gave a saddle in one. ", "Energies are electronic ones, extrapolated to no smearing, with no zero-point, thermal or entropy terms and no spin–orbit coupling. They hold for this slab and coverage, and the slab's size wasn't varied for this case."], "doubts": ["This is one patch of 1.5 nm² of one glass, whose sites differ from each other and from other patches'. It has strained small rings, and hollows about 5 Å deep. Its two silanols are a vicinal pair, with no hydrogen bond. One top Si is strongly flattened, and may be unusually reactive.", "Some of these results are doubtful; see the notes after them."], "reacting_bonds": {"mechanism_searched": "The reacting Si atom gains Cl, and the O atom from which it parts gains H.", "site_and_mechanism": "directly", "bonds_to_form": ["Si72–Cl95", "O91–H96"], "bonds_to_break": ["Cl95–H96", "Si72–O91"]}, "outcome": "One saddle was found on the path.", "values": [{"quantity": "barrier", "definition": "The energy of the saddle less that of the adsorbed complex. The path itself starts 0.09 eV above the latter, and no barrier between those two was calculated.", "eV": {"r²SCAN+rVV10": 1.36, "HSE06-D3(BJ)": 1.41, "rev-vdW-DF2": 1.33, "RPBE": 1.25, "ωB97M-V on a cluster": 1.43}, "agreement": "The slab's 3 methods with dispersion span 0.08 eV, or 6% of r²SCAN+rVV10's value.", "zero_point_term_to_add_eV": {"r²SCAN+rVV10": 0.02}}, {"quantity": "saddle's energy from the gas", "definition": "The energy of the saddle less that of the reactants apart. It's negative where the saddle lies below the gas's level.", "eV": {"r²SCAN+rVV10": 0.89, "HSE06-D3(BJ)": 0.94, "rev-vdW-DF2": 0.88, "RPBE": 1.41, "ωB97M-V on a cluster": 1.04}, "agreement": "The slab's 3 methods with dispersion agree on the sign, and span 0.06 eV, or 7% of r²SCAN+rVV10's value. RPBE, without dispersion, has the same sign as r²SCAN+rVV10.", "zero_point_term_to_add_eV": {"r²SCAN+rVV10": 0.08}}, {"quantity": "reverse barrier", "definition": "The energy of the saddle less that of the path's end.", "eV": {"r²SCAN+rVV10": 2.18, "HSE06-D3(BJ)": 2.28, "rev-vdW-DF2": 1.99, "RPBE": 2.29, "ωB97M-V on a cluster": 2.28}, "agreement": "The slab's 3 methods with dispersion span 0.29 eV, or 13% of r²SCAN+rVV10's value.", "zero_point_term_to_add_eV": {"r²SCAN+rVV10": -0.06}}, {"quantity": "largest rise", "definition": "Each method's own largest rise from one state to a later one, between the reactants and the products, among the states that it calculated. In r²SCAN+rVV10 it's from the adsorbed complex to the saddle.", "eV": {"r²SCAN+rVV10": 1.36, "HSE06-D3(BJ)": 1.41, "rev-vdW-DF2": 1.33, "RPBE": 1.41, "ωB97M-V on a cluster": 1.43}, "agreement": "The slab's 3 methods with dispersion span 0.08 eV, or 6% of r²SCAN+rVV10's value.", "zero_point_term_to_add_eV": {"r²SCAN+rVV10": 0.02}}, {"quantity": "adsorption energy", "definition": "The energy of the adsorbed complex less that of the reactants apart. It's negative where the gas binds, before it reacts. Only places near the reacting sites were searched.", "eV": {"r²SCAN+rVV10": -0.48, "HSE06-D3(BJ)": -0.47, "rev-vdW-DF2": -0.45, "RPBE": 0.16, "ωB97M-V on a cluster": -0.4}, "agreement": "The slab's 3 methods with dispersion agree on the sign, and span 0.03 eV, or 6% of r²SCAN+rVV10's value. RPBE, without dispersion, has the opposite sign to r²SCAN+rVV10.", "zero_point_term_to_add_eV": {"r²SCAN+rVV10": 0.06}}, {"quantity": "reaction energy", "definition": "The energy of the path's end less that of the reactants apart. It's negative where the step releases energy. The product is the minimum in which this path ends, and may not be the lowest.", "eV": {"r²SCAN+rVV10": -1.3, "HSE06-D3(BJ)": -1.34, "rev-vdW-DF2": -1.11, "RPBE": -0.89, "ωB97M-V on a cluster": -1.25}, "agreement": "The slab's 3 methods with dispersion agree on the sign, and span 0.23 eV, or 18% of r²SCAN+rVV10's value. RPBE, without dispersion, has the same sign as r²SCAN+rVV10.", "zero_point_term_to_add_eV": {"r²SCAN+rVV10": 0.13}}], "rate_constants": {"about": "log₁₀ of rates in s⁻¹ over one saddle at one site, by harmonic transition-state theory. Each takes its method's energies, and r²SCAN+rVV10's quantum vibrations of the atoms that the zero-point terms cover, with those under 50 cm⁻¹ raised to that. The spread is that of the methods with dispersion. It isn't the whole error, since tunnelling, other paths, anharmonic motion and the other atoms' entropy are left out. None is given where a barrier is too low for the theory, or from a molecule that the method binds by under 3kT. They haven't been checked against measurements, and aren't rates of growth or etching.", "tables": [{"of": "From the gas over the saddle. It's for a free site and an ideal gas at 1 Torr, and holds while adsorbed molecules mostly desorb again. None is given where they would mostly fill the site. ", "rates": [{"celsius": 25, "log10_per_second": {"r²SCAN+rVV10": -13.8, "HSE06-D3(BJ)": -14.8, "rev-vdW-DF2": -13.7, "RPBE": -22.6, "ωB97M-V on a cluster": -16.4}, "spread_in_decades": 2.7}, {"celsius": 250, "log10_per_second": {"r²SCAN+rVV10": -7.0, "HSE06-D3(BJ)": -7.5, "rev-vdW-DF2": -6.9, "RPBE": -12.0, "ωB97M-V on a cluster": -8.4}, "spread_in_decades": 1.5}, {"celsius": 600, "log10_per_second": {"r²SCAN+rVV10": -3.2, "HSE06-D3(BJ)": -3.6, "rev-vdW-DF2": -3.2, "RPBE": -6.2, "ωB97M-V on a cluster": -4.1}, "spread_in_decades": 0.9}]}, {"of": "From the adsorbed complex over the saddle. The molecule can desorb instead, so this doesn't rank gases by how readily they react.", "rates": [{"celsius": 25, "log10_per_second": {"r²SCAN+rVV10": -11.3, "HSE06-D3(BJ)": -12.0, "rev-vdW-DF2": -10.7, "RPBE": null, "ωB97M-V on a cluster": -12.5}, "spread_in_decades": 1.8}, {"celsius": 250, "log10_per_second": {"r²SCAN+rVV10": -1.2, "HSE06-D3(BJ)": -1.7, "rev-vdW-DF2": -0.9, "RPBE": null, "ωB97M-V on a cluster": -1.9}, "spread_in_decades": 1.0}, {"celsius": 600, "log10_per_second": {"r²SCAN+rVV10": 4.1, "HSE06-D3(BJ)": 3.8, "rev-vdW-DF2": 4.3, "RPBE": null, "ωB97M-V on a cluster": 3.7}, "spread_in_decades": 0.6}]}, {"of": "Backwards from the path's end over the saddle. ", "rates": [{"celsius": 25, "log10_per_second": {"r²SCAN+rVV10": -23.8, "HSE06-D3(BJ)": -25.5, "rev-vdW-DF2": -20.5, "RPBE": -25.7, "ωB97M-V on a cluster": -25.5}, "spread_in_decades": 5.0}, {"celsius": 250, "log10_per_second": {"r²SCAN+rVV10": -8.4, "HSE06-D3(BJ)": -9.4, "rev-vdW-DF2": -6.6, "RPBE": -9.5, "ωB97M-V on a cluster": -9.4}, "spread_in_decades": 2.8}, {"celsius": 600, "log10_per_second": {"r²SCAN+rVV10": -0.3, "HSE06-D3(BJ)": -0.9, "rev-vdW-DF2": 0.8, "RPBE": -0.9, "ωB97M-V on a cluster": -0.9}, "spread_in_decades": 1.7}]}]}, "notes": ["A separate search over sites and conformers found no product of this equation alone that lies more than 0.05 eV below this path's."], "states": {"about": "All of these are r²SCAN+rVV10's, unless a key names another method. An atom's number is its place in the cell, and a bonded neighbour is any atom within about 1.3 times the sum of the covalent radii, which at a saddle can be a mere contact. Energies count from the surface before the step, with any arriving gas far away. An imaginary wavenumber is from DFT's curvature along a direction that the optimiser's model gave, so its size is roughly a lower limit. Stiff vibrations are the harmonic ones above 1300 cm⁻¹, of the atoms around the reacting bonds alone. A slab's gap and edges are those of the whole thin slab at its k-points, surface states and underside included, so they aren't the material's own. Where a molecule has no bound empty level, its LUMO is a state of its box. The dipole is the whole cell's, and is positive where its positive end is on top. Bader's charges are from VASP's smooth valence density, in basins that critic2 found, and in tests lay up to 0.23 e from those of our DFT code (about 6% of Si's, and 10% of H's). ", "in_order": [{"state": "the surface before the step", "is": "a minimum", "lengths_Å": {"Si72–O91": 1.65}, "bonded_neighbours_Å": {"Si72": "F94 1.58, O60 1.63, O70 1.63, O91 1.65", "O91": "Si74 1.65, Si72 1.65"}, "bader_charges_e": {"Si72": 3.26, "O91": -1.61}, "gap_eV": {"r²SCAN+rVV10": 5.83, "HSE06-D3(BJ)": 6.94}, "band_edges_from_the_vacuum_eV": {"r²SCAN+rVV10": {"highest_filled": -8.04, "lowest_empty": -2.21}, "HSE06-D3(BJ)": {"highest_filled": -8.98, "lowest_empty": -2.03}}, "dipole_e_Å": -0.43, "angles_deg": {"Si72–O91–Si74": 142}}, {"state": "the arriving gas", "is": "a molecule of HCl", "lengths_Å": {"Cl95–H96": 1.28}, "stiff_vibrations_per_cm": [2979], "bonded_neighbours_Å": {"Cl95": "H96 1.28", "H96": "Cl95 1.28"}, "bader_charges_e": {"Cl95": -0.3, "H96": 0.3}, "homo_lumo_gap_eV": {"r²SCAN+rVV10": 7.79, "HSE06-D3(BJ)": 8.3}}, {"state": "the adsorbed complex", "is": "a minimum off the path, the lowest that was found with the gas whole, which may lie at another site", "energy_eV": -0.48, "lengths_Å": {"Cl95–H96": 1.33, "H96–O65": 1.63, "Cl95–H93": 2.29}, "stiff_vibrations_per_cm": [2254], "bonded_neighbours_Å": {"O65": "Si47 1.60, Si71 1.76", "H93": "O92 0.97", "Cl95": "H96 1.33", "H96": "Cl95 1.33"}, "bader_charges_e": {"O65": -1.59, "H93": 0.69, "Cl95": -0.45, "H96": 0.43, "sum over the atoms from the gas": -0.03}, "gap_eV": {"r²SCAN+rVV10": 5.72, "HSE06-D3(BJ)": 6.85}, "dipole_e_Å": -0.84, "other_bonds_since_the_reactants": "O50–Si71 formed"}, {"state": "the path's start", "is": "a minimum", "energy_eV": -0.38, "lengths_Å": {"Si72–Cl95": 4.63, "O91–H96": 2.95, "Cl95–H96": 1.31, "Si72–O91": 1.66}}, {"state": "the saddle", "is": "a saddle", "energy_eV": 0.89, "lengths_Å": {"Si72–Cl95": 2.59, "O91–H96": 1.06, "Cl95–H96": 1.73, "Si72–O91": 1.92}, "angles_deg": {"H96–Cl95–Si72": 58, "O91–Si72–Cl95": 70, "Cl95–H96–O91": 141, "Si72–O91–H96": 92}, "stiff_vibrations_per_cm": [2241], "bonded_neighbours_Å": {"Si72": "F94 1.57, O70 1.62, O60 1.65, O91 1.92, Cl95 2.59", "O91": "H96 1.06, Si74 1.70, Si72 1.92", "Cl95": "Si72 2.59", "H96": "O91 1.06"}, "bader_charges_e": {"Si72": 3.18, "O91": -1.53, "Cl95": -0.67, "H96": 0.64, "sum over the atoms from the gas": -0.03}, "gap_eV": {"r²SCAN+rVV10": 5.15, "HSE06-D3(BJ)": 6.03}, "dipole_e_Å": -0.84, "other_bonds_since_the_reactants": "O50–Si71 formed"}, {"state": "the path's end", "is": "a minimum", "energy_eV": -1.3, "lengths_Å": {"Si72–Cl95": 2.03, "O91–H96": 0.96, "Cl95–H96": 2.26, "Si72–O91": 4.26}, "stiff_vibrations_per_cm": [3753], "bonded_neighbours_Å": {"Si72": "F94 1.58, O70 1.60, O60 1.62, Cl95 2.03", "O91": "H96 0.96, Si74 1.60", "Cl95": "Si72 2.03", "H96": "O91 0.96"}, "bader_charges_e": {"Si72": 3.19, "O91": -1.5, "Cl95": -0.74, "H96": 0.69, "sum over the atoms from the gas": -0.04}, "gap_eV": {"r²SCAN+rVV10": 5.86, "HSE06-D3(BJ)": 6.98}, "dipole_e_Å": -0.5}]}, "structures": {"about": "Positions in Å of the reacting groups and the atoms that hold them, with the vacuum along +z. The minima and saddles are r²SCAN+rVV10's. The slab is periodic in its plane, so two bonded atoms may be printed a cell apart.", "the path's start": "O60 8.07 5.90 13.15; O70 9.82 6.11 15.13; Si72 8.31 5.67 14.75; Si74 7.51 2.65 14.74; O91 7.85 4.16 15.28; F94 7.35 6.65 15.53; Cl95 10.89 2.73 17.22; H96 9.96 2.41 16.35", "the saddle": "O60 7.92 5.87 13.18; O70 9.67 6.59 14.84; Si72 8.20 5.90 14.81; Si74 7.23 2.65 14.55; O91 7.42 4.20 15.23; F94 7.09 6.83 15.42; Cl95 8.81 5.21 17.23; H96 7.79 4.24 16.22", "the path's end": "O60 8.20 6.20 13.22; O70 9.96 6.42 15.27; Si72 8.55 6.87 14.66; Si74 7.23 2.23 14.93; O91 6.88 3.23 16.13; F94 8.57 8.44 14.50; Cl95 7.08 6.45 15.99; H96 6.97 4.19 16.01"}, "notes_on_the_results": {"doubts": ["By the saddle, O50–Si71 formed too. The equation doesn't show that, and the energies include it."]}, "run_times": ["search for the lowest product with the learned potential PET-MAD and D3(BJ) (96 atoms): 618 s on 16 vCPUs (AMD EPYC).", "search for the step's paths with the learned potential PET-MAD and D3(BJ) (96 atoms): 2,677 s on 16 vCPUs (AMD EPYC).", "starts for a second search with the learned potential PET-MAD and D3(BJ) (96 atoms): 474 s on 8 vCPUs (AMD EPYC).", "searches for saddles and their ends with a learned potential, and not DFT (96 atoms): 91 s on one shared H100.", "first guesses at the step's saddles with the learned potential PET-MAD and D3(BJ) (96 atoms): 653 s on 16 vCPUs (AMD EPYC).", "relaxations with a learned potential, and not DFT (96 atoms): 40 s on one shared H100.", "checks of the proposed structures with the learned potential PET-MAD and D3(BJ) (96 atoms): 31 s on 8 vCPUs (Intel Xeon).", "single points of a molecule or a capped cluster in HSE06-D3(BJ), ωB97M-V, r²SCAN+rVV10, in a triple-zeta basis, in PySCF, 4 runs (26 to 28 atoms): 314 to 436 s each on 16 vCPUs (AMD EPYC, Intel Xeon).", "single points of a molecule or a capped cluster in HSE06-D3(BJ), ωB97M-V, r²SCAN+rVV10, in a triple-zeta basis, in PySCF (2 atoms): 6 s on 8 vCPUs (AMD EPYC)."]}